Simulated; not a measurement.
{"formula": "MgAu2Al2", "space_group": "Pmmn", "property": "Bader charges", "method": {"name": "r²SCAN, with Bader's analysis of the density", "program": "our DFT code", "known_error": "In our tests on over 100 crystals, our DFT code's and VASP's mean charges of an element differed by 0.01 e in the median, and by about 0.3 e at most, in perchlorates, where our DFT code's match a calculation with all the electrons."}, "notes": ["Sites are numbered by element in the order of the structure's list, and are given only where an element's atoms differ by 0.05 e or more.", "A Bader charge is not an oxidation state: in a salt it's usually smaller, and in an alloy it also counts how the atoms share the space.", "Our own script averages the atoms' charges, and gives any maximum of the density on a bond between two like atoms of a non-metal or metalloid to those atoms.", "Electrons between the atoms, as in an electride, count as an atom's unless the density has a maximum there.", "The values leave out spin–orbit coupling."], "structure": {"origin_choice": 2, "cell": {"a": 4.402, "b": 4.446, "c": 9.202}, "sites": [["Mg", "2a", 0.25, 0.25, 0.1841], ["Au", "2b", 0.25, 0.75, 0.3482], ["Au", "2b", 0.25, 0.75, 0.9881], ["Al", "2a", 0.25, 0.25, 0.5073], ["Al", "2a", 0.25, 0.25, 0.8221]], "relaxed_in": "r²SCAN", "starting_structure": "a calculated one from the Alexandria database"}, "values": {"mean_charges_e": {"Mg": 1.62, "Au": -2.48, "Al": 1.67}, "charges_of_unlike_sites_e": {"Au1": -3.17, "Au2": -1.78, "Al1": 1.76, "Al2": 1.58}, "mean_basin_volumes_Å3": {"Mg": 5.7, "Au": 32.9, "Al": 9.3}}, "ground_state": {"method": "r²SCAN", "program": "our DFT code", "energy_above_hull_meV_per_atom": 40, "magnetic_order": "none"}, "run_times": {"this_property": ["Our DFT code, r²SCAN single point with Bader charges (10 atoms, 486 k-points): 34 s on 4 vCPUs (AMD EPYC)."]}}